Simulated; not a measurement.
{"formula": "CsP4N7", "space_group": "Pnma", "property": "infrared spectrum", "method": {"name": "r²SCAN, from the harmonic vibrations at Γ and the Born charges", "program": "dft", "known_error": "In our tests of r²SCAN on 200 measured infrared and Raman lines of 41 crystals, half of the frequencies were within 1.6% and nine in ten within 7%, soft ones worst, but no intensity was compared with a measurement."}, "notes": ["By symmetry, the optical modes are 19Ag + 17B1g + 19B2g + 17B3g, seen in Raman spectra alone; 18B1u + 16B2u + 18B3u, seen in infrared spectra alone; and 17Au, seen in neither.", "Only a few kinds of bond are examined in naming a mode's motion, so it may also stretch others.", "The lines are at their harmonic, transverse frequencies. Stability away from Γ wasn't calculated. Intensities are areas, averaged over directions and for a mole of the formula as it's written. A relative one has the largest as 100, and is null where symmetry forbids the line. Brackets give the direction of the field that is absorbed. Only the main shares of the kinetic energy are given.", "The remaining notes are on the crystal's structure and ground state.", "The gap in r²SCAN is typically 20 to 30% too narrow, by our tests."], "caution": "The crystal's structure or ground state is in some doubt; see the notes after the results.", "structure": {"cell": {"a": 10.002, "b": 12.46, "c": 4.727}, "sites": [["Cs", "4c", 0.1441, 0.25, 0.222], ["P", "8d", 0.0886, 0.6292, 0.2169], ["P", "8d", 0.1573, 0.5005, 0.7252], ["N", "4c", 0.379, 0.25, 0.7951], ["N", "8d", 0.0577, 0.0959, 0.6805], ["N", "8d", 0.1169, 0.6049, 0.8908], ["N", "8d", 0.2019, 0.5456, 0.3914]], "relaxed_in": "r²SCAN", "starting_structure": "a calculated one from the Materials Project"}, "values": {"infrared_active_lines": 52, "strongest_line_cm-1": 1176, "its_intensity_km_per_mol": 4354, "total_intensity_km_per_mol": 18455, "highest_polar_longitudinal_frequency_cm-1": 1373, "lines": [{"frequency_cm-1": 76, "symmetry": "Ag", "relative_intensity": null, "raman_active": true, "kinetic_energy": "Cs 92%"}, {"frequency_cm-1": 78, "symmetry": "B2g", "relative_intensity": null, "raman_active": true, "kinetic_energy": "Cs 93%"}, {"frequency_cm-1": 82, "symmetry": "B3g", "relative_intensity": null, "raman_active": true, "kinetic_energy": "Cs 91%"}, {"frequency_cm-1": 87, "symmetry": "B3u (∥ a)", "relative_intensity": 0, "raman_active": false, "kinetic_energy": "Cs 99%"}, {"frequency_cm-1": 90, "symmetry": "Ag", "relative_intensity": null, "raman_active": true, "kinetic_energy": "Cs 98%"}, {"frequency_cm-1": 92, "symmetry": "B1u (∥ c)", "relative_intensity": 0, "raman_active": false, "kinetic_energy": "Cs 95%"}, {"frequency_cm-1": 92, "symmetry": "Au", "relative_intensity": null, "raman_active": false, "kinetic_energy": "Cs 97%"}, {"frequency_cm-1": 95, "symmetry": "B2g", "relative_intensity": null, "raman_active": true, "kinetic_energy": "Cs 98%"}, {"frequency_cm-1": 101, "symmetry": "B1g", "relative_intensity": null, "raman_active": true, "kinetic_energy": "Cs 100%"}, {"frequency_cm-1": 112, "symmetry": "B1u (∥ c)", "relative_intensity": 0, "raman_active": false, "kinetic_energy": "Cs 64%, P 20%, N 16%"}, {"frequency_cm-1": 116, "symmetry": "B3u (∥ a)", "relative_intensity": 0, "raman_active": false, "kinetic_energy": "Cs 62%, P 22%, N 16%"}, {"frequency_cm-1": 122, "symmetry": "B2u (∥ b)", "relative_intensity": 0, "raman_active": false, "kinetic_energy": "Cs 61%, P 21%, N 17%"}, {"frequency_cm-1": 131, "symmetry": "Au", "relative_intensity": null, "raman_active": false, "kinetic_energy": "P 56%, N 42%"}, {"frequency_cm-1": 133, "symmetry": "B2u (∥ b)", "relative_intensity": 0, "raman_active": false, "kinetic_energy": "P 55%, N 44%"}, {"frequency_cm-1": 147, "symmetry": "Ag", "relative_intensity": null, "raman_active": true, "kinetic_energy": "N 51%, P 46%"}, {"frequency_cm-1": 157, "symmetry": "B2g", "relative_intensity": null, "raman_active": true, "kinetic_energy": "N 59%, P 36%"}, {"frequency_cm-1": 167, "symmetry": "B1g", "relative_intensity": null, "raman_active": true, "kinetic_energy": "N 64%, P 36%"}, {"frequency_cm-1": 176, "symmetry": "Au", "relative_intensity": null, "raman_active": false, "kinetic_energy": "N 56%, P 43%"}, {"frequency_cm-1": 182, "symmetry": "B3g", "relative_intensity": null, "raman_active": true, "kinetic_energy": "N 56%, P 38%"}, {"frequency_cm-1": 189, "symmetry": "Ag", "relative_intensity": null, "raman_active": true, "kinetic_energy": "N 80%"}, {"frequency_cm-1": 193, "symmetry": "B2g", "relative_intensity": null, "raman_active": true, "kinetic_energy": "N 74%, P 24%"}, {"frequency_cm-1": 214, "symmetry": "B3u (∥ a)", "relative_intensity": 0, "raman_active": false, "kinetic_energy": "N 54%, P 45%"}, {"frequency_cm-1": 217, "symmetry": "B1g", "relative_intensity": null, "raman_active": true, "kinetic_energy": "N 76%, P 24%"}, {"frequency_cm-1": 218, "symmetry": "B1u (∥ c)", "relative_intensity": 0, "raman_active": false, "kinetic_energy": "N 65%, P 32%"}, {"frequency_cm-1": 222, "symmetry": "B3g", "relative_intensity": null, "raman_active": true, "kinetic_energy": "N 61%, P 37%"}, {"frequency_cm-1": 225, "symmetry": "B3u (∥ a)", "relative_intensity": 0, "raman_active": false, "kinetic_energy": "N 55%, P 45%"}, {"frequency_cm-1": 229, "symmetry": "Ag", "relative_intensity": null, "raman_active": true, "kinetic_energy": "N 68%, P 32%"}, {"frequency_cm-1": 232, "symmetry": "B1g", "relative_intensity": null, "raman_active": true, "kinetic_energy": "N 66%, P 34%"}, {"frequency_cm-1": 259, "symmetry": "B2g", "relative_intensity": null, "raman_active": true, "kinetic_energy": "N 51%, P 47%"}, {"frequency_cm-1": 262, "symmetry": "B2u (∥ b)", "relative_intensity": 0, "raman_active": false, "kinetic_energy": "N 60%, P 40%"}, {"frequency_cm-1": 271, "symmetry": "Ag", "relative_intensity": null, "raman_active": true, "kinetic_energy": "N 54%, P 46%"}, {"frequency_cm-1": 297, "symmetry": "B3g", "relative_intensity": null, "raman_active": true, "kinetic_energy": "N 64%, P 36%"}, {"frequency_cm-1": 303, "symmetry": "B1u (∥ c)", "relative_intensity": 0, "raman_active": false, "kinetic_energy": "N 86%"}, {"frequency_cm-1": 313, "symmetry": "B3u (∥ a)", "relative_intensity": 0, "raman_active": false, "kinetic_energy": "N 92%"}, {"frequency_cm-1": 315, "symmetry": "Au", "relative_intensity": null, "raman_active": false, "kinetic_energy": "N 77%, P 23%"}, {"frequency_cm-1": 322, "symmetry": "B2u (∥ b)", "relative_intensity": 2, "raman_active": false, "kinetic_energy": "N 81%, P 19%"}, {"frequency_cm-1": 323, "symmetry": "B1u (∥ c)", "relative_intensity": 0, "raman_active": false, "kinetic_energy": "N 60%, P 40%"}, {"frequency_cm-1": 324, "symmetry": "B3g", "relative_intensity": null, "raman_active": true, "kinetic_energy": "P 74%, N 26%"}, {"frequency_cm-1": 331, "symmetry": "B2g", "relative_intensity": null, "raman_active": true, "kinetic_energy": "N 54%, P 45%"}, {"frequency_cm-1": 335, "symmetry": "Au", "relative_intensity": null, "raman_active": false, "kinetic_energy": "N 69%, P 31%"}, {"frequency_cm-1": 341, "symmetry": "B2g", "relative_intensity": null, "raman_active": true, "kinetic_energy": "N 78%, P 22%"}, {"frequency_cm-1": 351, "symmetry": "B3g", "relative_intensity": null, "raman_active": true, "kinetic_energy": "N 69%, P 31%"}, {"frequency_cm-1": 356, "symmetry": "Ag", "relative_intensity": null, "raman_active": true, "kinetic_energy": "N 71%, P 29%"}, {"frequency_cm-1": 359, "symmetry": "B1g", "relative_intensity": null, "raman_active": true, "kinetic_energy": "P 71%, N 29%"}, {"frequency_cm-1": 361, "symmetry": "B1u (∥ c)", "relative_intensity": 1, "raman_active": false, "kinetic_energy": "N 95%"}, {"frequency_cm-1": 369, "symmetry": "B3u (∥ a)", "relative_intensity": 0, "raman_active": false, "kinetic_energy": "N 91%"}, {"frequency_cm-1": 379, "symmetry": "B1g", "relative_intensity": null, "raman_active": true, "kinetic_energy": "P 69%, N 31%"}, {"frequency_cm-1": 385, "symmetry": "Au", "relative_intensity": null, "raman_active": false, "kinetic_energy": "N 83%, P 17%"}, {"frequency_cm-1": 389, "symmetry": "B1g", "relative_intensity": null, "raman_active": true, "kinetic_energy": "P 52%, N 48%"}, {"frequency_cm-1": 395, "symmetry": "B2u (∥ b)", "relative_intensity": 0, "raman_active": false, "kinetic_energy": "N 92%"}, {"frequency_cm-1": 404, "symmetry": "B3u (∥ a)", "relative_intensity": 3, "raman_active": false, "kinetic_energy": "N 93%"}, {"frequency_cm-1": 406, "symmetry": "B1u (∥ c)", "relative_intensity": 0, "raman_active": false, "kinetic_energy": "N 71%, P 29%"}, {"frequency_cm-1": 411, "symmetry": "B2g", "relative_intensity": null, "raman_active": true, "kinetic_energy": "N 86%"}, {"frequency_cm-1": 420, "symmetry": "Au", "relative_intensity": null, "raman_active": false, "kinetic_energy": "P 78%, N 22%"}, {"frequency_cm-1": 422, "symmetry": "Ag", "relative_intensity": null, "raman_active": true, "kinetic_energy": "N 68%, P 32%"}, {"frequency_cm-1": 432, "symmetry": "B3g", "relative_intensity": null, "raman_active": true, "kinetic_energy": "P 56%, N 44%"}, {"frequency_cm-1": 443, "symmetry": "B1u (∥ c)", "relative_intensity": 0, "raman_active": false, "kinetic_energy": "N 77%, P 23%"}, {"frequency_cm-1": 448, "symmetry": "B3u (∥ a)", "relative_intensity": 2, "raman_active": false, "kinetic_energy": "N 90%"}, {"frequency_cm-1": 450, "symmetry": "Ag", "relative_intensity": null, "raman_active": true, "kinetic_energy": "N 60%, P 40%"}, {"frequency_cm-1": 459, "symmetry": "B3g", "relative_intensity": null, "raman_active": true, "kinetic_energy": "N 64%, P 36%"}, {"frequency_cm-1": 459, "symmetry": "B2u (∥ b)", "relative_intensity": 7, "raman_active": false, "kinetic_energy": "N 60%, P 40%"}, {"frequency_cm-1": 467, "symmetry": "B1g", "relative_intensity": null, "raman_active": true, "kinetic_energy": "P 56%, N 44%"}, {"frequency_cm-1": 472, "symmetry": "Au", "relative_intensity": null, "raman_active": false, "kinetic_energy": "P 55%, N 45%"}, {"frequency_cm-1": 473, "symmetry": "B3u (∥ a)", "relative_intensity": 18, "raman_active": false, "kinetic_energy": "N 70%, P 30%"}, {"frequency_cm-1": 473, "symmetry": "B2g", "relative_intensity": null, "raman_active": true, "kinetic_energy": "N 67%, P 33%"}, {"frequency_cm-1": 474, "symmetry": "Ag", "relative_intensity": null, "raman_active": true, "kinetic_energy": "N 79%, P 21%"}, {"frequency_cm-1": 475, "symmetry": "B1u (∥ c)", "relative_intensity": 14, "raman_active": false, "kinetic_energy": "N 56%, P 44%"}, {"frequency_cm-1": 478, "symmetry": "B2g", "relative_intensity": null, "raman_active": true, "kinetic_energy": "N 58%, P 42%"}, {"frequency_cm-1": 483, "symmetry": "B2u (∥ b)", "relative_intensity": 11, "raman_active": false, "kinetic_energy": "P 52%, N 48%"}, {"frequency_cm-1": 486, "symmetry": "B1u (∥ c)", "relative_intensity": 6, "raman_active": false, "kinetic_energy": "P 52%, N 48%"}, {"frequency_cm-1": 492, "symmetry": "B2u (∥ b)", "relative_intensity": 5, "raman_active": false, "kinetic_energy": "N 56%, P 44%"}, {"frequency_cm-1": 501, "symmetry": "B1g", "relative_intensity": null, "raman_active": true, "kinetic_energy": "N 70%, P 30%"}, {"frequency_cm-1": 503, "symmetry": "Ag", "relative_intensity": null, "raman_active": true, "kinetic_energy": "P 52%, N 48%"}, {"frequency_cm-1": 503, "symmetry": "Au", "relative_intensity": null, "raman_active": false, "kinetic_energy": "N 68%, P 32%"}, {"frequency_cm-1": 512, "symmetry": "B3u (∥ a)", "relative_intensity": 8, "raman_active": false, "kinetic_energy": "P 51%, N 48%"}, {"frequency_cm-1": 520, "symmetry": "B2g", "relative_intensity": null, "raman_active": true, "kinetic_energy": "N 75%, P 25%"}, {"frequency_cm-1": 554, "symmetry": "Au", "relative_intensity": null, "raman_active": false, "kinetic_energy": "P 57%, N 43%"}, {"frequency_cm-1": 568, "symmetry": "Ag", "relative_intensity": null, "raman_active": true, "kinetic_energy": "N 78%, P 22%"}, {"frequency_cm-1": 578, "symmetry": "B3g", "relative_intensity": null, "raman_active": true, "kinetic_energy": "N 61%, P 39%"}, {"frequency_cm-1": 578, "symmetry": "B1u (∥ c)", "relative_intensity": 2, "raman_active": false, "kinetic_energy": "N 59%, P 41%"}, {"frequency_cm-1": 598, "symmetry": "B1g", "relative_intensity": null, "raman_active": true, "kinetic_energy": "N 84%, P 16%"}, {"frequency_cm-1": 606, "symmetry": "B3g", "relative_intensity": null, "raman_active": true, "kinetic_energy": "N 79%, P 21%"}, {"frequency_cm-1": 610, "symmetry": "B2g", "relative_intensity": null, "raman_active": true, "kinetic_energy": "N 82%, P 18%"}, {"frequency_cm-1": 636, "symmetry": "B2u (∥ b)", "relative_intensity": 3, "raman_active": false, "kinetic_energy": "P 75%, N 25%"}, {"frequency_cm-1": 647, "symmetry": "B3u (∥ a)", "relative_intensity": 6, "raman_active": false, "kinetic_energy": "P 69%, N 31%"}, {"frequency_cm-1": 686, "symmetry": "B2g", "relative_intensity": null, "raman_active": true, "kinetic_energy": "P 84%, N 16%"}, {"frequency_cm-1": 687, "symmetry": "B3g", "relative_intensity": null, "raman_active": true, "kinetic_energy": "P 82%, N 18%"}, {"frequency_cm-1": 699, "symmetry": "B1u (∥ c)", "relative_intensity": 5, "raman_active": false, "kinetic_energy": "N 56%, P 44%"}, {"frequency_cm-1": 706, "symmetry": "Ag", "relative_intensity": null, "raman_active": true, "kinetic_energy": "P 57%, N 43%"}, {"frequency_cm-1": 727, "symmetry": "B1g", "relative_intensity": null, "raman_active": true, "kinetic_energy": "P 68%, N 32%", "motion": "stretches P–N"}, {"frequency_cm-1": 735, "symmetry": "B3u (∥ a)", "relative_intensity": 0, "raman_active": false, "kinetic_energy": "N 55%, P 45%"}, {"frequency_cm-1": 743, "symmetry": "B2u (∥ b)", "relative_intensity": 2, "raman_active": false, "kinetic_energy": "P 68%, N 32%"}, {"frequency_cm-1": 747, "symmetry": "Au", "relative_intensity": null, "raman_active": false, "kinetic_energy": "P 63%, N 37%"}, {"frequency_cm-1": 753, "symmetry": "B3u (∥ a)", "relative_intensity": 4, "raman_active": false, "kinetic_energy": "P 70%, N 30%"}, {"frequency_cm-1": 762, "symmetry": "Ag", "relative_intensity": null, "raman_active": true, "kinetic_energy": "N 66%, P 34%", "motion": "stretches P–N"}, {"frequency_cm-1": 772, "symmetry": "Au", "relative_intensity": null, "raman_active": false, "kinetic_energy": "N 65%, P 35%", "motion": "stretches P–N"}, {"frequency_cm-1": 774, "symmetry": "B1u (∥ c)", "relative_intensity": 24, "raman_active": false, "kinetic_energy": "P 61%, N 39%", "motion": "stretches P–N"}, {"frequency_cm-1": 775, "symmetry": "B2u (∥ b)", "relative_intensity": 0, "raman_active": false, "kinetic_energy": "N 50%, P 50%", "motion": "stretches P–N"}, {"frequency_cm-1": 782, "symmetry": "B1g", "relative_intensity": null, "raman_active": true, "kinetic_energy": "N 85%, P 15%", "motion": "stretches P–N"}, {"frequency_cm-1": 786, "symmetry": "B1u (∥ c)", "relative_intensity": 27, "raman_active": false, "kinetic_energy": "N 68%, P 32%", "motion": "stretches P–N"}, {"frequency_cm-1": 789, "symmetry": "Au", "relative_intensity": null, "raman_active": false, "kinetic_energy": "N 58%, P 42%", "motion": "stretches P–N"}, {"frequency_cm-1": 796, "symmetry": "B2g", "relative_intensity": null, "raman_active": true, "kinetic_energy": "P 69%, N 31%"}, {"frequency_cm-1": 817, "symmetry": "Ag", "relative_intensity": null, "raman_active": true, "kinetic_energy": "P 62%, N 38%", "motion": "stretches P–N"}, {"frequency_cm-1": 818, "symmetry": "B3g", "relative_intensity": null, "raman_active": true, "kinetic_energy": "N 74%, P 26%", "motion": "stretches P–N"}, {"frequency_cm-1": 825, "symmetry": "B2g", "relative_intensity": null, "raman_active": true, "kinetic_energy": "N 72%, P 28%", "motion": "stretches P–N"}, {"frequency_cm-1": 833, "symmetry": "B3u (∥ a)", "relative_intensity": 0, "raman_active": false, "kinetic_energy": "P 70%, N 30%", "motion": "stretches P–N"}, {"frequency_cm-1": 848, "symmetry": "B1u (∥ c)", "relative_intensity": 0, "raman_active": false, "kinetic_energy": "P 71%, N 29%", "motion": "stretches P–N"}, {"frequency_cm-1": 850, "symmetry": "B1g", "relative_intensity": null, "raman_active": true, "kinetic_energy": "P 69%, N 31%", "motion": "stretches P–N"}, {"frequency_cm-1": 854, "symmetry": "B2u (∥ b)", "relative_intensity": 0, "raman_active": false, "kinetic_energy": "N 79%, P 21%", "motion": "stretches P–N"}, {"frequency_cm-1": 855, "symmetry": "Ag", "relative_intensity": null, "raman_active": true, "kinetic_energy": "P 68%, N 32%", "motion": "stretches P–N"}, {"frequency_cm-1": 858, "symmetry": "B3u (∥ a)", "relative_intensity": 44, "raman_active": false, "kinetic_energy": "N 79%, P 21%", "motion": "stretches P–N"}, {"frequency_cm-1": 884, "symmetry": "B2u (∥ b)", "relative_intensity": 22, "raman_active": false, "kinetic_energy": "N 77%, P 23%", "motion": "stretches P–N"}, {"frequency_cm-1": 887, "symmetry": "Ag", "relative_intensity": null, "raman_active": true, "kinetic_energy": "N 87%", "motion": "stretches P–N"}, {"frequency_cm-1": 887, "symmetry": "B1g", "relative_intensity": null, "raman_active": true, "kinetic_energy": "N 86%", "motion": "stretches P–N"}, {"frequency_cm-1": 903, "symmetry": "B3g", "relative_intensity": null, "raman_active": true, "kinetic_energy": "N 56%, P 44%", "motion": "stretches P–N"}, {"frequency_cm-1": 910, "symmetry": "Au", "relative_intensity": null, "raman_active": false, "kinetic_energy": "N 88%", "motion": "stretches P–N"}, {"frequency_cm-1": 915, "symmetry": "B1u (∥ c)", "relative_intensity": 5, "raman_active": false, "kinetic_energy": "N 85%, P 15%", "motion": "stretches P–N"}, {"frequency_cm-1": 917, "symmetry": "B3u (∥ a)", "relative_intensity": 16, "raman_active": false, "kinetic_energy": "N 76%, P 24%", "motion": "stretches P–N"}, {"frequency_cm-1": 922, "symmetry": "B2g", "relative_intensity": null, "raman_active": true, "kinetic_energy": "P 50%, N 50%", "motion": "stretches P–N"}, {"frequency_cm-1": 936, "symmetry": "B3g", "relative_intensity": null, "raman_active": true, "kinetic_energy": "N 68%, P 32%", "motion": "stretches P–N"}, {"frequency_cm-1": 985, "symmetry": "B2g", "relative_intensity": null, "raman_active": true, "kinetic_energy": "N 70%, P 30%", "motion": "stretches P–N"}, {"frequency_cm-1": 1175, "symmetry": "Au", "relative_intensity": null, "raman_active": false, "kinetic_energy": "N 81%, P 19%", "motion": "stretches P–N"}, {"frequency_cm-1": 1176, "symmetry": "B2u (∥ b)", "relative_intensity": 100, "raman_active": false, "kinetic_energy": "N 81%, P 19%", "motion": "stretches P–N"}, {"frequency_cm-1": 1183, "symmetry": "B3g", "relative_intensity": null, "raman_active": true, "kinetic_energy": "N 85%, P 15%", "motion": "stretches P–N"}, {"frequency_cm-1": 1198, "symmetry": "B1g", "relative_intensity": null, "raman_active": true, "kinetic_energy": "N 81%, P 19%", "motion": "stretches P–N"}, {"frequency_cm-1": 1199, "symmetry": "B2g", "relative_intensity": null, "raman_active": true, "kinetic_energy": "N 80%, P 20%", "motion": "stretches P–N"}, {"frequency_cm-1": 1200, "symmetry": "Ag", "relative_intensity": null, "raman_active": true, "kinetic_energy": "N 81%, P 19%", "motion": "stretches P–N"}, {"frequency_cm-1": 1204, "symmetry": "B3g", "relative_intensity": null, "raman_active": true, "kinetic_energy": "N 84%, P 16%", "motion": "stretches P–N"}, {"frequency_cm-1": 1219, "symmetry": "B2u (∥ b)", "relative_intensity": 1, "raman_active": false, "kinetic_energy": "N 87%", "motion": "stretches P–N"}, {"frequency_cm-1": 1219, "symmetry": "B3u (∥ a)", "relative_intensity": 33, "raman_active": false, "kinetic_energy": "N 87%", "motion": "stretches P–N"}, {"frequency_cm-1": 1236, "symmetry": "B1g", "relative_intensity": null, "raman_active": true, "kinetic_energy": "N 93%", "motion": "stretches P–N"}, {"frequency_cm-1": 1252, "symmetry": "Ag", "relative_intensity": null, "raman_active": true, "kinetic_energy": "N 88%", "motion": "stretches P–N"}, {"frequency_cm-1": 1253, "symmetry": "B2g", "relative_intensity": null, "raman_active": true, "kinetic_energy": "N 89%", "motion": "stretches P–N"}, {"frequency_cm-1": 1259, "symmetry": "Au", "relative_intensity": null, "raman_active": false, "kinetic_energy": "N 84%, P 16%", "motion": "stretches P–N"}, {"frequency_cm-1": 1266, "symmetry": "B1u (∥ c)", "relative_intensity": 38, "raman_active": false, "kinetic_energy": "N 81%, P 19%", "motion": "stretches P–N"}, {"frequency_cm-1": 1295, "symmetry": "B3g", "relative_intensity": null, "raman_active": true, "kinetic_energy": "N 87%", "motion": "stretches P–N"}, {"frequency_cm-1": 1321, "symmetry": "B2u (∥ b)", "relative_intensity": 0, "raman_active": false, "kinetic_energy": "N 84%, P 16%", "motion": "stretches P–N"}, {"frequency_cm-1": 1336, "symmetry": "B1g", "relative_intensity": null, "raman_active": true, "kinetic_energy": "N 80%, P 20%", "motion": "stretches P–N"}, {"frequency_cm-1": 1342, "symmetry": "B3u (∥ a)", "relative_intensity": 9, "raman_active": false, "kinetic_energy": "N 75%, P 25%", "motion": "stretches P–N"}, {"frequency_cm-1": 1352, "symmetry": "B1u (∥ c)", "relative_intensity": 0, "raman_active": false, "kinetic_energy": "N 79%, P 21%", "motion": "stretches P–N"}, {"frequency_cm-1": 1356, "symmetry": "Au", "relative_intensity": null, "raman_active": false, "kinetic_energy": "N 82%, P 18%", "motion": "stretches P–N"}]}, "ground_state": {"method": "r²SCAN", "program": "dft", "energy_above_hull_meV_per_atom": 0, "magnetic_order": "none"}, "notes_on_the_results": {"notes": ["The Born charges, as means over directions and each element's atoms, are 1.43 for Cs, 4.15 for P and −2.58 for N. A line's dipole needn't follow from the mean Born charges, since their principal values run from 3.32 to 5.15 for P and from −4.95 to −1.40 for N.", "The remaining notes are on the crystal's structure and ground state.", "Learned potentials relaxed some other structures of this formula and put them higher, and DFT didn't calculate them, so one may still be lower."]}, "run_times": {"this_property": ["r²SCAN DFPT Γ-point phonons, permittivity and Born charges with their ground state (48 atoms, 16 k-points, further k-points of its own for the field's response): 6.0 min on 4 vCPUs (Intel Xeon 6975P-C)."]}}